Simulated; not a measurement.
{"formula": "Zr9Re4P", "space_group": "P6_3/mmc", "property": "relaxed structure and formation energy", "method": {"name": "r²SCAN", "program": "dft", "known_error": "On alloys and other crystals with few anions or none in our tests, it missed measured formation enthalpies by 0.05 eV per atom and volumes by 1.5% on average. Its competing phases and elements may have used any of our builds. Put on one zero, their energies agreed within 0.13 meV per atom in nine of ten, but about one magnetic run in fifty ended in another state."}, "notes": ["A learned potential took the relaxation's first steps, and DFT finished it. No distortion of lower symmetry was looked for, except any that an order of spins or orbitals brings, so the crystal may be unstable against one.", "The values with spin–orbit coupling rest on a further run, with no atom moved and the spins started along c. All the others leave it out.", "The hull is built from a list of measured and predicted phases of these elements, in the same method. Most of those were relaxed by a learned potential and then loosely by DFT, which in a few left the potential's cell as it was.", "In our tests the cohesive energies of 22 transition metals missed by 0.4 eV per atom on average, and a compound carries its elements' errors in proportion.", "The states at the Fermi level are averaged over about 0.1 eV.", "A label such as Zr1 counts that element's sites, in the structure's order.", "The formation energy is relative to ω-Zr (lower in r²SCAN than its usual form), hcp Re and black P (measured enthalpies usually start from red P or else from white P, which lies higher).", "Our list of phases has no other structure of this formula, so none was compared."], "caution": "Some of these results are doubtful; see the notes after them.", "values": {"formation_energy_eV_per_atom": -0.454, "energy_above_hull_meV_per_atom": 20, "cohesive_energy_eV_per_atom": 6.51, "band_gap_eV": 0.0, "states_at_fermi_level_per_eV_per_atom": 0.92, "unenhanced_sommerfeld_coefficient_mJ_per_K2_per_mol_of_atoms": 2.16, "density_g_per_cm3": 9.51, "volume_Å3_per_atom": 19.91, "magnetic_order": "ferromagnetic", "kind_of_order_is_decided_in_this_method": false, "net_moment_μB_per_formula_unit": 0.69, "formation_energy_with_spin_orbit_eV_per_atom": -0.451, "band_gap_with_spin_orbit_eV": 0.0, "states_at_fermi_level_with_spin_orbit_per_eV_per_atom": 0.94, "dimensions_of_bonding": 3, "is_polar": false, "nearest_neighbours_Å": {"Re–Re": 2.69, "Zr–P": 2.69, "Zr–Re": 2.93}, "neighbours": {"Zr1": "2 Re at 2.93 Å, 1 P at 3.04 Å and 10 Zr (4 at 3.21, 4 at 3.27 and 2 at 3.32 Å)", "Zr2": "1 P at 2.69 Å, 4 Re (1 at 2.93, 1 at 2.95 and 2 at 3.08 Å) and 9 Zr at 3.04 to 3.53 Å", "Re1": "6 Re at 2.69 Å and 6 Zr at 2.95 Å [icosahedron]", "Re2": "4 Re (2 at 2.69 and 2 at 2.73 Å) and 8 Zr (4 at 2.93 and 4 at 3.08 Å) [icosahedron]", "P": "9 Zr (6 at 2.69 and 3 at 3.04 Å)"}, "lowest_mixture_of_other_formulas": [{"formula": "Zr21Re25", "space_group": "R-3c", "share_of_atoms": 0.526, "formation_energy_eV_per_atom": -0.387}, {"formula": "Zr3P", "space_group": "P4_2/n", "share_of_atoms": 0.286, "formation_energy_eV_per_atom": -0.944, "structure_is_from": "the Materials Project"}, {"formula": "Zr", "share_of_atoms": 0.189}], "energy_above_that_mixture_meV_per_atom": 20}, "structure": {"cell": {"a": 8.584, "c": 8.737}, "sites": [["Zr", "6h", 0.5379, 0.0758, 0.25], ["Zr", "12k", 0.1963, 0.3926, 0.0484], ["Re", "2a", 0, 0, 0], ["Re", "6h", 0.8939, 0.7878, 0.25], ["P", "2c", "1/3", "2/3", 0.25]], "relaxed_in": "r²SCAN", "before_relaxation": {"source": "a calculated one from the Materials Project", "space_group": "P6_3/mmc", "cell": {"a": 8.598, "c": 8.802}, "sites": [["Zr", "6h", 0.5363, 0.0726, 0.25], ["Zr", "12k", 0.1979, 0.3958, 0.0482], ["Re", "2a", 0, 0, 0], ["Re", "6h", 0.8932, 0.7864, 0.25], ["P", "2c", "1/3", "2/3", 0.25]]}}, "notes_on_the_results": {"notes": ["The relaxed crystal is itself among the listed phases, one from the Materials Project, and the Materials Project or the COD lists a sample in its space group.", "The magnetic order is undecided, since the lowest states are too close to rank with confidence. DFT often gives a metal weak moments that the real one lacks, so this one's may not be real."]}, "run_times": {"relaxation_and_ground_state": ["The learned potential PET-MAD, first guess at the structure, which DFT may not use (28 atoms): 17 s on 4 vCPUs (AMD EPYC).", "r²SCAN single point, 2 runs (28 atoms): 20 s (4×4×4 k-mesh, light settings) and 44 s (3×3×3 k-mesh, spin-polarised) on 4 vCPUs (Intel Xeon).", "r²SCAN single point, 13 runs: from 16 s to 3.7 min (both of those: 28 atoms, 4×4×4 k-mesh, spin-polarised, light settings) on 16 vCPUs (AMD EPYC), summing to 9.4 min.", "r²SCAN relaxation (28 atoms, 5×5×5 k-mesh, spin-polarised, 6 steps): 64 s on 16 vCPUs (AMD EPYC).", "r²SCAN single point with band energies (28 atoms, 6×6×6 k-mesh, bands at 58 k-points, spin-polarised): 62 s on 16 vCPUs (AMD EPYC).", "r²SCAN single point with density of states (28 atoms, 4×4×4 k-mesh, 8×8×8 k-mesh for the density of states, spin-polarised): 50 s on 16 vCPUs (AMD EPYC).", "r²SCAN+SOC single point with density of states (28 atoms, 4×4×4 k-mesh, 8×8×8 k-mesh for the density of states): 2.6 min on 16 vCPUs (AMD EPYC).", "Together these used 4.1 vCPU-hours."]}}